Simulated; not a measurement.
{"material": "amorphous Ta₅₈Si₂₉Zr₁₃ oxide", "family": "optical oxide films and glasses", "design": {"base": "Ta", "second": "Si", "second_percent": 29, "third": "Zr", "third_percent": 13, "fourth": null, "fourth_percent": 0}, "nominal_atomic_percent": {"O": 69.6, "Si": 8.81, "Ta": 17.63, "Zr": 3.95}, "method": "One cell of this glass, which learned potentials quenched from the melt and DFT then relaxed. One cell's values scatter about the glass's. Springs kept the hot anions from pairing. So fast a quench leaves more disorder than a real glass has, and the composition may really crystallise or unmix. VASP then calculated the cells in r²SCAN+rVV10 at one k-point, without spin. A cell counts as relaxed if no force is over 0.15 eV/Å. A learned potential proposes how the ions follow a strain or a field, and directions in which it slides are pinned. That can leave one cell's modulus a fifth too high. The moduli are Voigt's averages, an upper bound. Neighbours are counted within 1.32 times the cation's usual distance to its three nearest anions, and their means are over the cations. The mean bond length averages each kind of bond's median. The formation energy is from the elements' crystals and molecules, whose runs had their own cutoff and k-meshes, with no correction. The electrons' responses are plain r²SCAN's. The spectrum is of independent electrons on a finer mesh, with the empty bands raised by HSE06's shift. Tauc's line is fitted where α is 30,000 to 200,000 per cm, and no gap is given where it ends well below the cells' lowest transitions. The index is at 633 nm, from ε∞ in a finite field, with that spectrum's dispersion.", "check_against_measurements": {"summary": "Against measurements on dense films and bulk glasses of oxides and oxynitrides, this method's mean error, and its root-mean-square error in a change, were: density 1% low and 5% (45 cases); Young's modulus 18% low and 21% (29 cases); index 1% high and 3% (34 cases); dielectric constant κ 3% low and 37% (76 cases); Tauc gap 13% low and 23% (31 cases, and 1 with no value). Over amorphous materials of all sorts, they were 1% high and 2% for 50 bond lengths, and 1% high and 13% for 53 coordination numbers. No formation energy or thermal conductivity was compared.", "properties": {"density": {"bar": "met", "least_change_taken_as_resolved": "12%"}, "Young's modulus": {"bar": "missed, with an error in a change of 21% (23% among films), against a bar of 11% and 64% for predicting no change", "least_change_taken_as_resolved": "26%"}, "refractive index": {"bar": "missed, with an error in a change of 4.1% among films, against a bar of 3.5% and 19% for predicting no change", "least_change_taken_as_resolved": "7%"}, "dielectric constant κ": {"bar": "missed, with an error in a change of 37% (45% among films), against a bar of 15% and 90% for predicting no change", "least_change_taken_as_resolved": "57%"}, "Tauc gap": {"bar": "missed, with an error in a change of 23%, against a bar of 9% and 39% for predicting no change", "least_change_taken_as_resolved": "26%"}, "mean bond length": {"bar": "missed, with an error in a change of 2.7% among films, against a bar of 2% and 22% for predicting no change", "least_change_taken_as_resolved": "4%"}, "mean coordination number": {"bar": "missed, with an error in a change of 13% (15% among films), against a bar of 10% and 69% for predicting no change", "least_change_taken_as_resolved": "17%"}}}, "atoms_in_the_cell": {"O": 71, "Si": 9, "Ta": 18, "Zr": 4}, "density_g_per_cm3": 5.749, "youngs_modulus_gpa": 85.038, "mean_coordination": 5.129, "mean_bond_length_angstrom": 1.887, "formation_energy_ev_per_atom": -3.051, "static_dielectric_constant": 13.211, "refractive_index": 1.914, "tauc_gap_ev": 4.952, "bulk_modulus_gpa": 67.399, "shear_modulus_gpa": 32.968, "electronic_dielectric_constant": 3.539, "hse06_gap_between_levels_at_gamma_ev": 4.972, "failures": [], "structure_from_the_learned_potential": {"cubic_cell_side_angstrom": 11.37, "positions_angstrom": {"O": [[6.044, 2.761, 0.379], [0.769, 8.012, 2.463], [6.279, 5.114, 9.927], [3.152, 2.719, 7.222], [6.073, 9.866, 7.862], [5.138, 2.827, 5.252], [10.476, 5.878, 2.493], [9.757, 8.197, 0.884], [0.413, 3.486, 0.295], [7.532, 2.813, 6.424], [0.448, 2.568, 4.73], [0.976, 1.098, 6.848], [8.987, 10.355, 10.818], [4.015, 1.337, 1.115], [1.058, 5.901, 7.18], [5.301, 7.559, 2.921], [3.971, 10.698, 6.428], [10.545, 4.282, 6.548], [3.454, 3.647, 3.107], [0.247, 6.021, 0.004], [7.961, 10.222, 5.905], [9.014, 4.674, 11.307], [2.177, 11.288, 11.231], [9.847, 7.228, 7.423], [10.621, 1.205, 11.242], [5.955, 5.995, 6.589], [7.878, 0.463, 8.201], [3.974, 5.906, 4.421], [4.63, 8.257, 5.94], [2.241, 8.969, 4.629], [1.404, 1.555, 1.636], [10.865, 11.138, 8.593], [8.214, 1.261, 4.262], [2.694, 7.97, 7.832], [5.861, 1.991, 2.724], [3.095, 3.989, 0.225], [5.582, 10.402, 1.419], [8.529, 5.085, 8.113], [7.27, 7.304, 8.439], [9.268, 6.151, 4.903], [6.783, 8.291, 4.812], [2.263, 4.395, 5.444], [7.796, 3.797, 2.391], [6.775, 0.584, 10.605], [0.348, 0.119, 4.395], [9.748, 1.612, 6.23], [9.425, 2.526, 8.909], [2.188, 11.117, 8.711], [2.436, 6.312, 10.045], [6.11, 0.535, 5.969], [10.395, 2.16, 2.296], [7.969, 0.323, 1.598], [7.914, 9.184, 2.48], [5.411, 10.358, 4.145], [10.75, 10.471, 2.109], [3.946, 5.289, 7.969], [9.346, 6.931, 9.965], [2.575, 8.92, 10.246], [0.343, 6.858, 4.726], [5.357, 4.928, 1.534], [5.08, 1.37, 8.113], [2.808, 1.213, 4.99], [9.226, 3.669, 4.302], [1.459, 3.99, 9.037], [8.07, 6.254, 1.652], [1.701, 5.503, 3.013], [1.09, 9.88, 6.799], [4.678, 7.491, 9.4], [6.834, 5.297, 4.174], [2.601, 10.707, 2.343], [4.449, 10.722, 9.954]], "Si": [[2.818, 4.85, 4.008], [2.853, 10.495, 10.035], [0.495, 6.588, 3.12], [0.009, 2.081, 0.976], [2.606, 0.538, 1.274], [1.215, 1.22, 5.249], [8.75, 6.675, 8.503], [0.867, 11.15, 7.771], [3.04, 7.641, 9.381]], "Ta": [[8.027, 0.666, 6.266], [4.257, 1.55, 6.237], [5.622, 6.685, 4.864], [9.073, 3.419, 7.37], [9.2, 9.954, 1.267], [5.702, 6.184, 8.541], [9.812, 6.358, 0.349], [8.63, 5.385, 3.278], [5.987, 9.774, 5.92], [5.934, 0.024, 8.98], [6.082, 9.204, 2.843], [2.412, 4.491, 7.375], [4.377, 3.372, 1.478], [1.548, 4.73, 10.748], [6.284, 0.805, 1.119], [10.797, 6.133, 6.208], [2.837, 9.177, 6.343], [10.089, 2.05, 4.138]], "Zr": [[9.51, 0.575, 9.727], [7.085, 4.532, 0.466], [6.896, 2.933, 4.152], [1.063, 9.873, 3.191]]}}, "structure_relaxed_by_dft": {"cubic_cell_side_angstrom": 11.311, "positions_angstrom": {"O": [[6.016, 2.737, 0.376], [0.764, 7.969, 2.429], [6.295, 5.062, 9.878], [3.114, 2.714, 7.182], [6.033, 9.806, 7.801], [5.105, 2.863, 5.228], [10.422, 5.836, 2.505], [9.712, 8.153, 0.903], [0.378, 3.459, 0.265], [7.509, 2.786, 6.387], [0.462, 2.588, 4.698], [0.992, 1.059, 6.8], [8.902, 10.256, 10.737], [3.993, 1.319, 1.095], [1.095, 5.981, 7.18], [5.221, 7.5, 2.905], [3.942, 10.679, 6.389], [10.588, 4.275, 6.547], [3.411, 3.575, 3.116], [0.283, 6.008, 0.068], [7.935, 10.145, 5.863], [9.004, 4.605, 11.28], [2.125, 0.028, 11.078], [9.806, 7.288, 7.394], [10.537, 1.15, 11.212], [5.95, 5.974, 6.566], [7.831, 0.439, 8.15], [3.944, 5.83, 4.424], [4.593, 8.218, 5.897], [2.279, 8.933, 4.58], [1.376, 1.548, 1.649], [10.768, 11.064, 8.523], [8.21, 1.234, 4.243], [2.72, 8.008, 7.864], [5.836, 1.956, 2.721], [3.072, 3.951, 0.242], [5.55, 10.325, 1.358], [8.512, 5.101, 8.005], [7.233, 7.315, 8.412], [9.213, 6.125, 4.921], [6.747, 8.245, 4.757], [2.168, 4.385, 5.423], [7.773, 3.759, 2.392], [6.781, 0.598, 10.54], [0.314, 0.16, 4.349], [9.729, 1.622, 6.219], [9.359, 2.532, 8.878], [2.162, 10.881, 8.582], [2.43, 6.271, 9.999], [6.101, 0.546, 5.909], [10.316, 2.217, 2.273], [7.943, 0.326, 1.599], [7.871, 9.134, 2.471], [5.353, 10.313, 4.094], [10.698, 10.441, 2.106], [3.932, 5.277, 7.936], [9.314, 6.865, 9.923], [2.585, 8.869, 10.318], [0.359, 6.827, 4.707], [5.336, 4.894, 1.55], [5.072, 1.384, 8.066], [2.81, 1.215, 4.918], [9.167, 3.659, 4.338], [1.406, 3.966, 8.979], [8.026, 6.214, 1.649], [1.699, 5.459, 2.967], [0.989, 9.776, 6.66], [4.687, 7.443, 9.432], [6.791, 5.247, 4.164], [2.578, 10.606, 2.24], [4.417, 10.681, 9.901]], "Si": [[2.779, 4.793, 3.996], [2.823, 10.43, 9.976], [0.505, 6.548, 3.105], [11.299, 2.071, 0.968], [2.567, 0.543, 1.224], [1.223, 1.235, 5.205], [8.713, 6.683, 8.449], [0.814, 11.025, 7.679], [3.055, 7.62, 9.402]], "Ta": [[8.019, 0.651, 6.225], [4.232, 1.564, 6.204], [5.577, 6.646, 4.842], [9.07, 3.405, 7.31], [9.15, 9.916, 1.258], [5.689, 6.151, 8.513], [9.772, 6.315, 0.372], [8.596, 5.347, 3.295], [5.958, 9.735, 5.865], [5.911, 0.023, 8.931], [6.026, 9.138, 2.803], [2.372, 4.507, 7.352], [4.353, 3.335, 1.492], [1.537, 4.702, 10.699], [6.248, 0.801, 1.115], [10.752, 6.144, 6.211], [2.816, 9.155, 6.326], [10.057, 2.031, 4.107]], "Zr": [[9.419, 0.564, 9.681], [7.068, 4.502, 0.474], [6.865, 2.924, 4.155], [1.066, 9.81, 3.176]]}}, "run_times": ["melt and quench on the learned potential PET-MAD-S 1.6 (with VASP's single points, to correct its pressure), 6 runs (102 atoms): 6,006 to 14,005 s each on 4 vCPUs (AMD EPYC).", "r²SCAN+rVV10 relaxation in VASP, 6 runs (102 atoms): 381 to 3,544 s each on 16 vCPUs (AMD EPYC, Intel Xeon).", "r²SCAN response to a field in VASP, 4 runs (102 atoms): 2,069 to 3,937 s each on 16 vCPUs (AMD EPYC).", "r²SCAN+rVV10 force constants in VASP, 4 runs (102 atoms): 415 to 775 s each on 16 vCPUs (AMD EPYC).", "r²SCAN+rVV10 elastic constants in VASP, 5 runs (102 atoms): 509 to 1,485 s each on 16 vCPUs (AMD EPYC, Intel Xeon).", "HSE06 levels in VASP, 4 runs (102 atoms): 176 to 338 s each on 16 vCPUs (AMD EPYC, Intel Xeon).", "r²SCAN optical spectrum in VASP, 4 runs (102 atoms): 667 to 1,078 s each on 16 vCPUs (AMD EPYC).", "r²SCAN+rVV10 elastic constants in VASP, with no result: 889 s on 16 vCPUs (AMD EPYC).", "r²SCAN response to a field in VASP (again, by damped steps, as the Born charges had missed their sum rule) (102 atoms): 2,712 s on 16 vCPUs (AMD EPYC)."]}